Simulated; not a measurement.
{"material": "amorphous SiO₂/largely crystalline HfO₂ with an oxide layer of Nd", "family": "dipole layers between amorphous silica and largely crystalline hafnia", "design": {"dopant": "Nd", "codopant": null, "share": 50}, "added_cations_1e14_per_cm2": {"Nd": 7.26}, "method": "Learned potentials made this structure. NEP89 quenched the two films, and PET-MAD relaxed them, and then, with every mass set to 25 u, melted the middle of the stack at 5000 K, held it at 3200 K for 4.5 ps, cooled it to 1400 K in 9 ps and then to 100 K, and relaxed it. r²SCAN in our DFT code at 500 eV (PAW, Γ point, dipole correction) then relaxed it for up to 12 steps, towards 0.12 eV/Å. Atoms tagged 0 stayed where the potentials put them, and those tagged 2 moved as one body. The undoped stacks' and crystalline oxides' values were calculated beforehand in our DFT code, with the same PAW files. A threshold shift is the vacuum step of a blank, which is the same stack with a layer of HfO₂, less this stack's. The learned potential is poor for open 4f shells, so it melted La in place of Nd, and only the DFT relaxation tells the two apart. There Nd is trivalent, with its 4f electrons held in the core, so their levels are left out of the gap.", "check_against_measurements": "This method missed its check: for six elements, differences between mean shifts were 0.32 V off, where 0.25 was allowed and predicting no change gives 0.44. That supports a large change's direction, and not its size. The other quantities are unchecked. No measured shift was compared for Nd.", "limits": "There is no silicon channel, gate metal or fixed charge, and the layer was put at the interface by hand. The potentials have no explicit long-range electrostatics. PET-MAD's energies favour large dipoles more than r²SCAN's do, so it probably exaggerates differences between layers. The slab's free faces can set its gap. The melt's height is fixed by an assumed volume for each oxide, which the added thickness mostly repeats.", "note": "This is one small glass. Its step scatters from glass to glass by 0.6 to 1.2 V, depending on the layer, so only the mean of many is a prediction. A state's shares are as our DFT code divides it among the atoms, and another division would give other shares.", "caution": "Some of these results are doubtful; see the notes after them.", "zero_of_the_shifts": "The blank only adds HfO₂ to HfO₂, which should shift nothing, yet its vacuum step lies 0.26 ± 0.05 V from that of the stack with no layer, for an unknown cause. So the zero of these shifts is unsure by about that much, and those from the blank were mostly more negative than the measured ones.", "threshold_shift_of_all_cells_V": {"mean": -0.508, "standard_error": 0.069, "cells": 127, "mean_from_the_stack_with_no_layer": -0.242}, "r2SCAN": {"vacuum_step_hafnia_less_silica_eV": -1.881, "slab_gap_eV": 3.937, "highest_filled_state_shares": {"O": 0.95, "Si": 0.03, "Hf": 0.0, "Nd": 0.01}, "lowest_empty_state_shares": {"O": 0.41, "Si": 0.0, "Hf": 0.56, "Nd": 0.03}, "threshold_shift_V": 0.191, "largest_force_left_eV_per_angstrom": 0.963, "dopants": {"Nd": {"effective_coordination_number": 4.97, "oxygen_bond_angstrom": 2.374, "share_of_its_oxygens_on_Si": 0.53, "share_of_its_oxygens_on_Hf": 0.56}}, "Si_O_Si_bridges": 38, "oxygens_on_one_Si": 20, "O_O_bonds": 0}, "structure_from_the_learned_potentials": {"cell_angstrom": [10.5, 10.5, 29.0], "elements": "O O O O O O O O O Si O O Si Si O Si Si Si O O O O O O O Si O O O O O Si O O O O O O O O O O Si Si Si O Si O O O Si O O O Si Si O O Si Si Si O Si O Si Si O O Si O Si Si O Hf O O O O O O O Hf Hf O O O Hf Hf O Hf O O O Hf Hf O Hf O O O Hf O O O O O O Hf O O O O Hf O O Hf O Hf Hf O O O O Hf O Hf O O O O O Hf O Hf Hf O Hf Hf O Hf O Hf O O O Nd Nd Nd Nd O Nd Nd O O Nd O O O O O O O Nd O", "tags": "10010001001010111010110111011000110111100011001000000010111011111011000022212112122111212112221111111212121121222111112212211211122222122122212211111111111111111111", "positions_angstrom": [[3.61, 1.48, 10.264], [7.977, 2.748, 6.794], [0.426, 9.484, 7.376], [3.397, 7.699, 12.586], [2.584, 2.646, 5.667], [4.185, 0.449, 6.128], [9.515, 9.741, 5.19], [1.75, 5.456, 9.891], [2.039, 4.202, 7.693], [7.746, 1.691, 7.99], [1.401, 9.889, 13.419], [6.371, 1.012, 7.533], [2.138, 1.391, 9.478], [0.568, 9.525, 5.75], [3.897, 2.23, 12.945], [5.452, 5.55, 9.489], [1.195, 4.178, 10.775], [9.56, 9.828, 8.164], [6.979, 9.45, 9.995], [1.297, 8.131, 5.253], [8.526, 6.124, 10.085], [1.41, 0.134, 10.111], [8.597, 4.931, 5.553], [8.808, 8.91, 12.012], [7.507, 2.318, 9.466], [4.334, 1.294, 11.704], [0.085, 3.268, 6.165], [8.596, 6.205, 12.783], [6.005, 7.087, 9.357], [8.351, 9.051, 7.409], [9.152, 0.88, 7.994], [5.559, 10.349, 6.786], [7.82, 3.084, 12.102], [0.204, 6.959, 11.48], [2.138, 6.81, 7.428], [1.364, 2.783, 9.935], [9.589, 9.33, 9.683], [6.522, 4.235, 14.103], [10.141, 4.439, 11.203], [9.245, 4.48, 8.137], [2.243, 1.184, 7.819], [7.773, 6.522, 7.504], [9.474, 5.949, 11.413], [2.223, 4.464, 16.597], [9.147, 3.828, 6.628], [1.614, 5.299, 5.37], [7.408, 1.955, 11.032], [8.038, 7.598, 5.167], [1.598, 0.23, 5.417], [6.657, 4.666, 8.763], [1.607, 3.85, 6.175], [4.051, 5.562, 8.686], [10.165, 6.702, 6.533], [6.602, 9.758, 5.646], [7.8, 3.308, 13.73], [1.216, 6.734, 6.093], [4.211, 10.282, 12.457], [7.448, 1.852, 14.496], [5.691, 8.649, 9.397], [2.69, 1.112, 6.25], [4.556, 8.676, 12.097], [6.007, 8.342, 12.714], [8.397, 9.718, 10.726], [4.466, 8.795, 10.461], [0.409, 9.514, 14.63], [8.066, 5.465, 8.684], [5.933, 1.431, 11.442], [8.48, 0.756, 11.202], [8.619, 6.443, 6.131], [5.19, 9.317, 8.018], [2.451, 5.576, 8.441], [8.099, 9.102, 5.797], [5.426, 3.846, 22.016], [3.957, 7.347, 23.403], [2.661, 2.1, 23.778], [6.543, 1.858, 20.171], [5.103, 9.096, 23.829], [5.063, 2.064, 16.303], [6.245, 6.952, 17.697], [7.956, 3.848, 21.826], [1.356, 5.598, 20.191], [6.543, 5.596, 22.306], [1.292, 2.099, 22.303], [5.284, 9.006, 16.024], [1.467, 3.836, 17.951], [1.775, 9.23, 20.169], [1.293, 9.098, 22.301], [7.636, 3.61, 19.693], [10.354, 2.096, 23.83], [7.886, 0.098, 19.682], [3.588, 4.801, 17.464], [2.662, 9.101, 23.776], [2.66, 5.602, 23.777], [3.956, 0.346, 23.406], [7.283, 8.359, 16.54], [9.033, 9.647, 16.862], [5.366, 1.662, 18.203], [8.984, 1.839, 19.682], [3.884, 2.462, 19.446], [5.2, 5.118, 11.004], [2.419, 7.335, 19.722], [2.706, 7.348, 21.818], [1.016, 0.616, 18.302], [5.101, 5.596, 23.828], [4.02, 5.796, 19.979], [7.911, 5.599, 23.782], [9.344, 4.324, 18.956], [10.481, 2.556, 18.578], [0.176, 3.849, 22.016], [6.539, 8.947, 20.104], [0.177, 7.349, 22.015], [10.355, 9.098, 23.829], [9.207, 7.348, 23.408], [6.454, 3.521, 18.14], [7.481, 9.668, 14.848], [8.566, 0.873, 15.906], [9.308, 3.722, 14.25], [0.205, 9.303, 17.896], [3.955, 3.846, 23.406], [7.957, 0.348, 21.824], [7.073, 0.477, 17.807], [7.913, 2.1, 23.783], [7.958, 7.347, 21.824], [2.868, 4.145, 19.586], [6.896, 5.604, 20.139], [6.544, 2.098, 22.308], [4.051, 0.15, 18.466], [9.56, 2.246, 16.867], [8.943, 7.128, 17.349], [2.706, 0.348, 21.82], [5.428, 0.348, 22.016], [9.209, 0.346, 23.407], [0.178, 0.348, 22.012], [1.292, 5.6, 22.302], [2.596, 0.623, 19.643], [5.103, 2.097, 23.833], [6.544, 9.098, 22.306], [7.837, 8.037, 13.465], [5.43, 7.347, 22.015], [9.206, 3.847, 23.41], [7.912, 9.1, 23.781], [5.57, 7.154, 19.501], [2.704, 3.848, 21.822], [10.354, 5.598, 23.831], [9.358, 9.255, 19.469], [9.76, 6.035, 15.373], [5.811, 4.804, 16.271], [3.409, 7.687, 16.178], [9.361, 6.669, 19.525], [9.89, 8.24, 14.39], [1.031, 2.439, 13.732], [5.352, 0.485, 14.715], [4.286, 5.931, 15.016], [2.16, 3.382, 15.379], [1.43, 8.75, 11.385], [1.222, 9.127, 16.022], [10.172, 0.504, 14.782], [1.486, 5.812, 16.065], [1.956, 4.046, 12.212], [3.897, 7.903, 18.569], [0.962, 7.505, 18.363], [7.448, 6.935, 15.185], [4.189, 4.859, 12.939], [1.431, 2.333, 20.168]]}, "structure_after_r2SCAN": {"cell_angstrom": [10.5, 10.5, 29.0], "elements": "O O O O O O O O O Si O O Si Si O Si Si Si O O O O O O O Si O O O O O Si O O O O O O O O O O Si Si Si O Si O O O Si O O O Si Si O O Si Si Si O Si O Si Si O O Si O Si Si O Hf O O O O O O O Hf Hf O O O Hf Hf O Hf O O O Hf Hf O Hf O O O Hf O O O O O O Hf O O O O Hf O O Hf O Hf Hf O O O O Hf O Hf O O O O O Hf O Hf Hf O Hf Hf O Hf O Hf O O O Nd Nd Nd Nd O Nd Nd O O Nd O O O O O O O Nd O", "tags": "10010001001010111010110111011000110111100011001000000010111011111011000022212112122111212112221111111212121121222111112212211211122222122122212211111111111111111111", "positions_angstrom": [[3.484, 1.641, 10.186], [7.977, 2.748, 6.794], [0.426, 9.484, 7.376], [3.178, 7.713, 12.276], [2.584, 2.646, 5.667], [4.185, 0.449, 6.128], [9.515, 9.741, 5.19], [1.674, 5.386, 9.875], [2.039, 4.202, 7.693], [7.746, 1.691, 7.99], [1.331, 9.092, 13.839], [6.371, 1.012, 7.533], [2.029, 1.365, 9.458], [0.568, 9.525, 5.75], [4.118, 2.279, 12.78], [5.448, 5.544, 9.504], [1.045, 4.087, 10.678], [9.56, 9.828, 8.164], [7.016, 9.417, 9.973], [1.297, 8.131, 5.253], [8.553, 6.134, 10.062], [1.38, 0.13, 10.216], [8.597, 4.931, 5.553], [8.788, 8.912, 12.056], [7.522, 2.332, 9.457], [4.275, 1.295, 11.535], [0.085, 3.268, 6.165], [8.326, 6.166, 12.704], [6.0, 7.083, 9.389], [8.351, 9.051, 7.409], [9.152, 0.88, 7.994], [5.559, 10.349, 6.786], [7.48, 3.05, 12.09], [0.148, 6.791, 11.618], [2.138, 6.81, 7.428], [1.125, 2.728, 9.794], [9.598, 9.348, 9.703], [5.944, 4.255, 14.034], [9.991, 4.322, 11.29], [9.245, 4.48, 8.137], [2.243, 1.184, 7.819], [7.773, 6.522, 7.504], [9.352, 5.903, 11.461], [1.487, 4.481, 16.386], [9.147, 3.828, 6.628], [1.614, 5.299, 5.37], [7.278, 1.891, 10.978], [8.038, 7.598, 5.167], [1.598, 0.23, 5.417], [6.657, 4.666, 8.763], [1.607, 3.85, 6.175], [4.051, 5.562, 8.686], [10.165, 6.702, 6.533], [6.602, 9.758, 5.646], [7.226, 3.352, 13.69], [1.216, 6.734, 6.093], [3.949, 10.317, 12.311], [6.95, 1.858, 14.369], [5.703, 8.651, 9.38], [2.69, 1.112, 6.25], [4.351, 8.718, 11.899], [5.801, 8.357, 12.479], [8.395, 9.721, 10.748], [4.402, 8.9, 10.297], [0.003, 9.265, 14.766], [8.066, 5.465, 8.684], [5.846, 1.179, 11.154], [8.436, 0.774, 11.239], [8.619, 6.443, 6.131], [5.19, 9.317, 8.018], [2.451, 5.576, 8.441], [8.099, 9.102, 5.797], [4.483, 3.774, 21.737], [3.013, 7.275, 23.124], [1.717, 2.028, 23.499], [5.646, 1.796, 19.907], [4.16, 9.024, 23.55], [4.194, 2.021, 16.028], [5.183, 6.928, 17.293], [7.012, 3.776, 21.547], [0.471, 5.458, 19.961], [5.599, 5.524, 22.028], [0.349, 2.027, 22.024], [4.584, 9.03, 15.635], [0.623, 3.864, 17.696], [0.83, 9.166, 19.827], [0.35, 9.026, 22.022], [6.757, 3.538, 19.408], [9.411, 2.024, 23.551], [6.952, 0.034, 19.391], [2.873, 4.584, 17.256], [1.718, 9.029, 23.497], [1.716, 5.53, 23.498], [3.013, 0.274, 23.127], [6.438, 8.387, 16.303], [8.312, 9.653, 16.854], [4.492, 1.591, 17.898], [8.071, 1.772, 19.32], [3.016, 2.369, 19.221], [5.177, 5.093, 10.998], [1.451, 7.215, 19.426], [1.763, 7.276, 21.54], [0.19, 0.648, 18.12], [4.158, 5.524, 23.55], [3.101, 5.757, 19.72], [6.967, 5.527, 23.503], [8.46, 4.306, 18.716], [9.634, 2.57, 18.34], [-0.767, 3.777, 21.738], [5.576, 8.846, 19.813], [-0.766, 7.277, 21.737], [9.411, 9.026, 23.55], [8.264, 7.276, 23.13], [5.626, 3.424, 17.846], [6.959, 9.659, 14.661], [8.172, 0.687, 15.558], [8.656, 3.917, 14.28], [-0.59, 9.278, 18.023], [3.012, 3.774, 23.128], [7.013, 0.276, 21.545], [6.099, 0.296, 17.565], [6.969, 2.028, 23.504], [7.014, 7.275, 21.545], [2.003, 4.065, 19.335], [5.953, 5.563, 19.826], [5.6, 2.026, 22.03], [3.198, 0.071, 18.221], [8.893, 2.198, 16.57], [7.802, 7.049, 17.334], [1.763, 0.276, 21.541], [4.485, 0.276, 21.738], [8.266, 0.275, 23.128], [-0.766, 0.276, 21.734], [0.348, 5.528, 22.024], [1.774, 0.615, 19.385], [4.16, 2.025, 23.554], [5.601, 9.026, 22.027], [7.54, 7.965, 13.328], [4.487, 7.275, 21.736], [8.263, 3.775, 23.131], [6.968, 9.028, 23.502], [4.591, 7.109, 19.127], [1.76, 3.776, 21.543], [9.41, 5.526, 23.552], [8.423, 9.173, 19.45], [9.04, 6.051, 15.652], [5.011, 4.847, 16.118], [2.674, 7.756, 15.69], [8.315, 6.65, 19.46], [9.343, 8.108, 14.566], [0.074, 2.862, 13.462], [4.879, 0.57, 14.494], [3.533, 5.836, 14.757], [1.297, 3.477, 15.132], [1.176, 8.721, 11.531], [0.552, 9.031, 16.296], [9.837, 0.312, 14.517], [0.856, 5.927, 15.983], [1.762, 3.824, 12.117], [2.853, 7.777, 18.181], [-0.199, 7.324, 18.314], [6.829, 6.963, 14.964], [3.872, 4.725, 12.747], [0.55, 2.326, 19.922]]}, "notes_on_the_results": {"known_limit": "Where our DFT code holds a lanthanide's 4f shell in the core, it uses pslibrary's PAW files with an added f projector. That projector was set by agreement with VASP, so a repeat in VASP isn't wholly independent. "}, "run_times": ["melt and quench of 2 cells with the learned potential PET-MAD, 64 runs (164 atoms): 2,869 to 5,592 s each on 4 vCPUs (AMD EPYC, Intel Xeon).", "r²SCAN relaxation in our DFT code, 127 runs (164 atoms): 146 to 1,504 s each on 16 vCPUs (AMD EPYC, Intel Xeon).", "HSE06 single point in our DFT code, 4 runs (164 atoms): 504 to 680 s each on 16 vCPUs (AMD EPYC, Intel Xeon)."]}